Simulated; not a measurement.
{"formula": "Li2ThSnBr8", "space_group": "P-1", "property": "refractive index and optical absorption", "method": {"name": "r²SCAN+rVV10 by independent particles, moved to HSE06's gap, without excitons, local fields, phonons or spin–orbit coupling", "program": "dft", "known_error": "In our tests on 54 crystals with direct gaps over 1.2 eV, it missed the refractive index measured below the gap by 3% on average, while Abbe numbers were about a quarter too high, and absorption near the edge was often only half the measured."}, "notes": ["The onsets share the error of HSE06's gap. In our tests on 31 oxides and halides of Zn, Cd, Ga, In, Ge, Sn or Sb, HSE06's gap was nearly always narrower than the measured one, by 0.55 eV on average.", "Coordinates of k are in the reciprocal axes of the conventional cell.", "The remaining notes are on the crystal's structure and ground state.", "The gap of a halide in r²SCAN+rVV10 is typically 25 to 35% too narrow, by our tests."], "caution": "Some of these results are doubtful; see the notes after them.", "values": {"refractive_index_at_long_wavelengths": 1.97, "electronic_permittivity": 3.87, "refractive_index_at_589_nm": 2.04, "refractive_index_at_589_nm_by_polarisation": {"at 30° from b": 1.97, "at 38° from a": 2.06, "at 11° from c": 2.1}, "birefringence_at_long_wavelengths": 0.106, "birefringence_at_589_nm": 0.132, "abbe_number": 17, "onset_of_direct_absorption_at_1_per_μm_eV": 3.89, "onset_above_band_gap_eV": 0.16, "onset_of_direct_absorption_at_10_per_μm_eV": 3.94, "direct_absorption_at_589_nm_per_μm": 0, "efficiency_of_an_ideal_solar_cell_0.5_μm_thick_by_direct_absorption_percent": 0.1}, "structure": {"cell": {"a": 6.787, "b": 6.912, "c": 8.781, "alpha": 72.38, "beta": 89.91, "gamma": 78.11}, "sites": [["Li", "2i", 0.4569, 0.354, 0.6721], ["Th", "1a", 0, 0, 0], ["Sn", "1b", 0, 0, 0.5], ["Br", "2i", 0.1177, 0.2385, 0.1822], ["Br", "2i", 0.0978, 0.2646, 0.697], ["Br", "2i", 0.39, 0.748, 0.0466], ["Br", "2i", 0.407, 0.741, 0.5651]], "relaxed_in": "r²SCAN+rVV10", "starting_structure": "a calculated one from the Alexandria database"}, "ground_state": {"method": "r²SCAN+rVV10", "program": "dft", "energy_above_hull_meV_per_atom": 60, "magnetic_order": "none"}, "notes_on_the_results": {"notes": ["Every transition is moved up by 0.60 eV, which makes the least direct gap 3.82 eV, as in HSE06. The band gap in HSE06 is 3.73 eV, and without phonons nothing is absorbed between the two.", "The transition across r²SCAN+rVV10's least direct gap, at the zone-boundary point k = (0, 0, 0.5), is forbidden or nearly so: its Kane energy 2|p|²/m is under 0.01 eV. The first transition at that point whose mean Kane energy is 1 eV or more lies 0.17 eV higher.", "The polarisations' onsets lie close together: their spread, from where one reaches 1 per μm to where all do, is 0.07 eV.", "Up to 11 eV, the mean ε₂, smoothed by 0.1 eV, has peaks of 2.4 at 4.1 eV, 6.1 at 5.3 eV, 5.1 at 6.3 eV and 4.4 at 9.3 eV.", "Spin–orbit coupling, which is left out, narrows the least direct gap by 0.09 eV, and may move the onsets by as much."]}, "run_times": {"this_property": ["HSE06 single point with band energies (12 atoms, 18 k-points, bands at 7 k-points): 23 s on 16 vCPUs (Intel Xeon).", "r²SCAN+rVV10 single point with independent-particle optics (12 atoms, 48 k-points, 123 bands, k·p interpolation between the k-points): 52 s on 16 vCPUs (Intel Xeon).", "r²SCAN+rVV10 single point with independent-particle optics (12 atoms, 48 k-points, 1 k-point for the optics, 40 empty bands): 20 s on 16 vCPUs (Intel Xeon).", "Together these used 25 vCPU-minutes."]}}